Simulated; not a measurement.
{"formula": "La3Ru4Sn13", "space_group": "Pm-3n", "property": "surface energy and work function", "of": {"face": "(1 1 1)", "terminations": ["3 Sn, with Sn at 0.27 Å beneath it as cut", "3 Sn, with La3Ru4 at 0.60 Å beneath it as cut"]}, "method": {"name": "r²SCAN on a slab", "program": "dft", "known_error": "In our r²SCAN tests, work functions were 0.2 eV too low on average and up to 0.7 (37 faces of 16 crystals), and five elements' mean surface energies within 21% of measurement; compounds' are untested."}, "notes": ["The surface stress is rough: in our test on one face of a metal, it went from 0.8 to 1.9 N/m with the mesh and the thickness.", "The cut breaks 12.5 La–Sn (3.43 to 3.50 Å), 10.8 Sn–Sn (3.04 to 3.37 Å), 7.2 Ru–Sn (2.67 Å) and 3.6 La–Ru (3.48 Å) bonds per nm², for the two new faces together.", "The slab's two sides differ, so its energy and stress are their means, and any pair of numbers is in the order of the terminations.", "The slab is bare and stoichiometric. A learned potential (PET-OMat) chose its cut and starting positions, from which r²SCAN relaxed it, with its middle held. A reconstruction may have been missed, and no other thickness was tried.", "The values leave out spin–orbit coupling."], "structure": {"cell": {"a": 9.832}, "sites": [["La", "6c", 0.25, 0, 0.5], ["Ru", "8e", 0.25, 0.25, 0.25], ["Sn", "2a", 0, 0, 0], ["Sn", "24k", 0, 0.1546, 0.2987]], "relaxed_in": "r²SCAN", "starting_structure": "a calculated one from the Materials Project", "slab": {"atoms": 80, "thickness_A": 11.4, "surface_cell": {"a": 13.9, "b": 13.9, "gamma": 60.0}}}, "values": {"mean_surface_energy_J_per_m2": 1.14, "work_function_eV": [4.24, 3.73], "mean_tensile_surface_stress_averaged_over_directions_N_per_m": 0.7, "outer_atoms_move_out_from_slab_middle_A": [{"Sn": -0.35}, {"Sn": -0.08}]}, "ground_state": {"method": "r²SCAN", "program": "dft", "energy_above_hull_meV_per_atom": 0, "magnetic_order": "none"}, "notes_on_the_results": {"notes": ["Another cut of this face gives 1.14 J/m², as the mean of its two sides."]}, "run_times": {"this_property": ["The learned potential PET-OMat, first guess at the structure, which DFT may not use (40 atoms): 12 s on 4 vCPUs (AMD EPYC).", "The learned potential PET-OMat, screening and relaxations of candidate slabs, 4 runs: from 77 s (at most 112 atoms, 1 face) to 2.6 min (at most 112 atoms, 3 faces) on 16 vCPUs (AMD EPYC), summing to 8.2 min.", "r²SCAN relaxation in a fixed cell, 6 runs (80 atoms, cell with vacuum): from 3.0 min (16 k-points, 8 steps) to 9.4 min (16 k-points, 9 steps) on 16 vCPUs, summing to 29 min.", "r²SCAN single point, 9 runs: from 77 s (80 atoms, 16 k-points, cell with vacuum) to 6.1 min (80 atoms, 36 k-points, cell with vacuum) on 16 vCPUs, summing to 31 min.", "Together these used 18 vCPU-hours.", "These runs were for 6 cuts of its faces together."]}}